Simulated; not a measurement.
{"formula": "Li2Cr2TiS6", "space_group": "C2/m", "property": "Bader charges", "method": {"name": "r²SCAN, with Bader's analysis of the density", "program": "our DFT code", "known_error": "In our tests on over 100 crystals, our DFT code's and VASP's mean charges of an element differed by 0.01 e in the median, and by about 0.3 e at most, in perchlorates, where our DFT code's match a calculation with all the electrons."}, "notes": ["A Bader charge is not an oxidation state: in a salt it's usually smaller, and in an alloy it also counts how the atoms share the space.", "Our own script averages the atoms' charges, and gives any maximum of the density on a bond between two like atoms of a non-metal or metalloid to those atoms.", "The remaining notes are on the crystal's structure and ground state.", "r²SCAN can choose the wrong magnetic order, or give one to a crystal that really has none."], "caution": "The crystal's structure or ground state is in some doubt; see the notes after the results.", "structure": {"cell": {"a": 6.012, "b": 10.333, "c": 6.418, "beta": 108.09}, "sites": [["Li", "4g", 0, 0.1666, 0], ["Cr", "4h", 0, 0.3349, 0.5], ["Ti", "2c", 0, 0, 0.5], ["S", "4i", 0.2572, 0, 0.2733], ["S", "8j", 0.2419, 0.1693, 0.7229]], "relaxed_in": "r²SCAN", "starting_structure": "a calculated one from the Alexandria database"}, "values": {"mean_charges_e": {"Li": 0.9, "Cr": 1.41, "Ti": 1.91, "S": -1.09}, "mean_basin_volumes_Å3": {"Li": 3.6, "Cr": 9.5, "Ti": 8.7, "S": 25.8}}, "ground_state": {"method": "r²SCAN", "program": "our DFT code", "energy_above_hull_meV_per_atom": 7, "magnetic_order": "antiferromagnetic"}, "notes_on_the_results": {"notes": ["The remaining notes are on the crystal's structure and ground state.", "Without a U, the gap in r²SCAN of a compound with moments on an open d shell can be several times too narrow."]}, "run_times": {"this_property": ["Our DFT code, r²SCAN single point with Bader charges (22 atoms, 96 k-points, spin-polarised): 58 s on 16 vCPUs (Intel Xeon)."]}}